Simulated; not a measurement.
{"property": "XPS core-level shifts at a defect", "host": "wurtzite GaN", "formula": "GaN", "space_group": "P6_3mc", "defect": "Sn on a site of Ga next to a vacancy of Ga", "symbol": "Sn_Ga–v_Ga(-2)", "charge": -2, "series": ["Core-level shifts of Sn in wurtzite GaN", "Core-level shifts of the host's atoms around a guest on a site of Ga next to a vacancy of Ga in wurtzite GaN"], "method": "Every value is calculated by DFT, and not measured, in the plane-wave PAW program VASP 6.6.1. The cell has 156 sites, on a lattice from r²SCAN in our DFT code, with one mean-value k-point, a cutoff of 410 eV, a finer grid for the density than usual and the PAW files Ga_d_GW, N and Sn_d. The start is the lowest state of this charge in an earlier search of many sites, shapes and spins, in r²SCAN and HSE06. Its relaxation is in the meta-GGA r²SCAN, as a closed shell. That state's bonds, charges and core levels are used to choose at most three atoms, within 5.5 Å of the defect. On that structure, r²SCAN, the screened hybrid HSE06 and the GGA PBEsol give each one's binding energy as the difference of two total energies (ΔSCF), without and with a whole core hole. Its electron leaves the cell, the valence electrons relax, and the atoms and the other core electrons are held. The hole has no spin, and there is no spin–orbit coupling. Such an energy holds a constant of the PAW file, so only its shift is given, from a reference in the same supercell. Our own code aligns each cell with the perfect one by its far atoms' core levels, and takes out the potential of a charged defect's images, as Kumagai and Oba's point charges (Phys. Rev. B 89, 195205) in the crystal's calculated static permittivity. Bader charges are from critic2, with the smooth valence density summed in the whole density's basins, so they can differ from all-electron ones. The warm-ups start from neutral atoms' density, which in a charged cell draws a harmless warning from VASP's mixer (BRMIX).", "definitions": "A positive shift is to a higher binding energy. It's that between two peaks of one sample, with one Fermi level, in the limit of few defects. A defect that moves the Fermi level also moves all the peaks together, which isn't counted. A charged defect's own potential is counted, with no screening by free carriers or by a nearby defect of the other sign. The initial-state part is from the Kohn–Sham core level in the ground state, and the screening part is the rest, which is negative where the electrons screen the hole better than at the reference. The final state is the one that an SCF with a closed shell reached, and there are no satellites, widths or intensities. Few atoms lie beside a dilute defect, so a shift doesn't show that its peak could be seen. A small v is a vacancy.", "lab_check": "This method missed its lab check, whose mark was a mean miss of 25%. On 36 shifts of a host's atom with one or two known bonds changed, r²SCAN's mean miss was 0.63 eV, or 56% of the measured shifts' mean size (59% in HSE06 and 52% in PBEsol). Of the 34 that were measured at 0.3 eV or more, it gave 33 the right sign and 1 almost no shift, but it gave the smaller shift of Si–H in silicon the wrong sign. All are lines of O, C, Si, Ge or As, so no metal's line was checked, and none was measured at a lone defect in a bulk crystal. They are of the same bond at a surface, at an interface or in a film, where its strain, screening and charge differ. Our shift was too large in 13 of the 14 where our defect was charged (mostly O–H), and too small in 15 of the 22 where it was neutral. On 6 shifts between two forms of a guest, mostly in heavily doped or implanted samples, r²SCAN's mean miss was 2.55 eV (89%), with every sign right. Most of that miss is from two shifts in SiO₂ between forms of opposite charge, which it made about 2.5 times too large.", "known_error": "In our tests in r²SCAN, a cell about twice as large moved 35 shifts at 16 charged defects by a mean 0.02 eV (1.5% of their mean size) and at most 0.08, and 12 shifts at 6 neutral ones by a mean 0.04 eV (6%) and at most 0.15, at a deep defect in silicon. A cutoff of 600 eV with harder PAW files for the light elements moved 20 shifts by a mean 0.01 eV (0.7%). Like atoms' core levels in the perfect cells differ by up to 0.04 eV, and mostly by under 0.01, so a shift of under 0.1 eV means little. Searching 61 defects again, with three times the random moves, found a lower state at 7 of their 183 stable charges (4%).", "lines": [{"line": "Sn 3d", "atom": "Sn1", "which": "the defect's own Sn", "neighbours_in_r²SCAN": "4 N at 1.96 to 2.13 Å", "Bader_charge_in_r²SCAN_e": 2.0, "against": "the line of Sn_Ga(+1) in the same crystal", "shift_eV": {"r²SCAN": -1.41, "HSE06": -1.42, "PBEsol": -1.38}, "agreement_between_methods": "The three methods agree on the sign. They span 0.04 eV, or 3% of their mean size.", "parts_in_r²SCAN_eV": {"initial_state": -1.41, "screening": 0.0}, "alignment_and_images_included_in_r²SCAN_eV": -1.09, "reference_sites_in_r²SCAN": [{"neighbours": "4 N at 2.04 to 2.05 Å", "Bader_charge_e": 2.0}]}, {"line": "N 1s", "atom": "N2", "which": "the N whose bonds the defect changes most, or one of several such, which is on or near a site of its own, 2.0 Å from the nearest part of the defect", "neighbours_in_r²SCAN": "2 Ga at 1.87 Å and 1 Sn at 1.96 Å", "Bader_charge_in_r²SCAN_e": -1.54, "against": "the line of N in the perfect crystal", "shift_eV": {"r²SCAN": -1.62, "HSE06": -1.65, "PBEsol": -1.59}, "agreement_between_methods": "The three methods agree on the sign. They span 0.06 eV, or 4% of their mean size.", "parts_in_r²SCAN_eV": {"initial_state": -1.6, "screening": -0.02}, "alignment_and_images_included_in_r²SCAN_eV": -0.67, "reference_sites_in_r²SCAN": [{"neighbours": "4 Ga at 1.95 Å", "Bader_charge_e": -1.61}]}, {"line": "N 1s", "atom": "N8", "which": "of the N at and around the defect, the one with the largest initial-state shift, which is on or near a site of its own, 2.1 Å from the nearest part of the defect", "neighbours_in_r²SCAN": "3 Ga at 1.84 to 1.85 Å", "Bader_charge_in_r²SCAN_e": -1.58, "against": "the line of N in the perfect crystal", "shift_eV": {"r²SCAN": -2.22, "HSE06": -2.31, "PBEsol": -2.16}, "agreement_between_methods": "The three methods agree on the sign. They span 0.15 eV, or 7% of their mean size.", "parts_in_r²SCAN_eV": {"initial_state": -2.28, "screening": 0.06}, "alignment_and_images_included_in_r²SCAN_eV": -0.64, "reference_sites_in_r²SCAN": [{"neighbours": "4 Ga at 1.95 Å", "Bader_charge_e": -1.61}]}], "structure_in_r²SCAN": {"shape": "One Sn lies on a 4-fold site of Ga, with 4 N at 1.96 to 2.13 Å. A 4-fold site of Ga is empty, 3.03 Å from the Sn.", "largest_force_eV_per_Å": 0.03, "triplet_above_the_closed_shell_at_this_structure_and_k_point_eV": 2.3, "nearest_and_most_shifted_atoms": {"columns": "atom, x, y and z (Å from the defect's middle), Bader charge (e), and initial-state shift (eV; Ga 2p, N 1s and Sn 3d) from its own site in the perfect crystal, or for one of the defect's own atoms from its reference", "rows": ["Sn1 0.000 -0.885 1.230 +2.00 -1.41", "N2 0.001 1.038 0.847 -1.54 -1.60", "N3 1.686 -1.925 0.686 -1.61 -0.29", "N4 -1.688 -1.921 0.684 -1.61 -0.29", "N5 0.001 -1.125 -1.866 -1.59 -1.98", "N6 -0.008 -0.973 3.354 -1.62 -0.38", "N7 -1.744 1.891 -1.918 -1.58 -2.27", "N8 1.751 1.891 -1.919 -1.58 -2.28", "Ga9 0.005 -0.924 -3.734 +1.61 -1.00", "Ga10 -1.574 1.801 -3.759 +1.61 -1.13", "Ga11 1.581 1.802 -3.759 +1.61 -1.13", "Ga12 -1.581 3.600 -1.240 +1.62 -1.12", "Ga13 -3.144 0.902 -1.243 +1.61 -1.09", "Ga14 1.587 3.599 -1.241 +1.62 -1.13", "Ga15 3.149 0.900 -1.242 +1.61 -1.11", "Ga16 -1.598 -1.874 -1.301 +1.61 -0.95"]}, "references": {"Sn_Ga(+1)": "One Sn lies on a 4-fold site of Ga, with 4 N at 2.04 to 2.05 Å."}, "primitive_cell_Å": ["3.1839 0.0000 0.0000", "-1.5920 2.7574 0.0000", "0.0000 0.0000 5.1846"], "supercell_matrix": [[3, -1, 1], [-2, -3, 2], [1, -2, -2]], "nearest_image_Å": 12.6}, "run_times": ["r²SCAN relaxation in VASP, with core levels and a triplet's single point, 2 runs (155 to 156 atoms): 864 to 2,289 s each on 16 vCPUs (AMD EPYC).", "r²SCAN relaxation of the perfect cell in VASP, with core levels (156 atoms): 701 s on 16 vCPUs (AMD EPYC).", "r²SCAN single point in VASP, and its Bader charges in critic2, 3 runs (155 to 156 atoms): 605 to 690 s each on 16 vCPUs (AMD EPYC).", "r²SCAN single points without a core hole and with each, in VASP, from a semilocal warm-up, 3 runs (155 to 156 atoms): 970 to 2,317 s each on 16 vCPUs (AMD EPYC).", "HSE06 single point without a core hole, in VASP, from a semilocal warm-up, 3 runs (155 to 156 atoms): 2,520 to 3,015 s each on 16 vCPUs (AMD EPYC).", "HSE06 single point with a core hole, in VASP, from a semilocal warm-up, 5 runs (155 to 156 atoms): 1,786 to 2,995 s each on 16 vCPUs (AMD EPYC, Intel Xeon).", "PBEsol single points without a core hole and with each, in VASP, from a semilocal warm-up, 3 runs (155 to 156 atoms): 486 to 1,037 s each on 16 vCPUs (AMD EPYC).", "PBEsol single point without a core hole, in VASP, from a semilocal warm-up (156 atoms): 181 s on 16 vCPUs (Intel Xeon)."]}